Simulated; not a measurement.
{"formula": "HfSnSb", "space_group": "P4/nmm", "property": "optical response and colour of a metal", "method": {"name": "r²SCAN", "program": "dft", "known_error": "In our tests on 21 metals, its reflectance near 633 nm missed the measured one by 4 percentage points in the median, but by 19 to 28 in copper, TiN and AuAl₂, and in an earlier test by 38 in VN."}, "notes": ["The spectrum is that of independent particles, without local fields or spin–orbit coupling. The free electrons' damping isn't calculated, but taken as 0.1 eV. The transitions between bands are smeared by 0.1 eV, and their lifetimes, which would smooth peaks and dips, are left out.", "A reflectance is a flat surface's at normal incidence, and the colour is that of its mirror reflection in daylight. They and ε are means over polarisations. The film is free-standing and has that mean ε, and the sunlight is AM1.5G. The sphere is far smaller than the wavelength, and a value for a range is a mean over photon energy.", "The lowest plasmon is taken as the first energy at which ε₁ rises through zero with an ε₂ under 2, or under 5 if that zero is sharp. The strongest peak of energy loss can lie far higher. Over 8 eV ε₁ often grazes zero, so the plasmon can be many eV wide, and another zero could have counted. Its energy hasn't been tested against measurement.", "The remaining notes are on the crystal's structure and ground state.", "r²SCAN puts grey tin, the reference for Sn, about 0.1 eV per atom too far below white tin, the metal (against the real difference in Mehl et al., arXiv:2010.07168). So a metal's formation energy can be about 0.1 eV too high for each Sn atom, as our fit to measured intermetallics also finds, with a wide scatter. That changes its energy above the hull only where elemental Sn is a competing phase."], "structure": {"origin_choice": 2, "cell": {"a": 4.016, "c": 8.764}, "sites": [["Hf", "2c", 0.25, 0.25, 0.2675], ["Sn", "2a", 0.75, 0.25, 0], ["Sb", "2c", 0.25, 0.25, 0.6156]], "relaxed_in": "r²SCAN", "starting_structure": "a calculated one from the Alexandria database"}, "values": {"unscreened_plasma_energy_of_free_electrons_eV": 4.6, "least_unscreened_plasma_energy_over_polarisations_eV": 2.57, "polarisation_of_plasmon_and_onset": "across c", "lowest_plasmon_eV": 16.42, "interband_onset_eV": null, "reflectance_percent": {"450 nm": 50, "550 nm": 46, "633 nm": 45, "650 nm": 45}, "permittivity_at_633_nm": {"ε1": 11, "ε2": 16}, "interband_ε2": {"0.5 eV": 21, "0.75 eV": 20, "1 eV": 20, "1.25 eV": 14, "1.5 eV": 13, "2 eV": 16, "3 eV": 20, "5 eV": 13}, "colour_CIELAB": {"L*": 74, "a*": 0, "b*": -3, "C*": 3}, "sunlight_absorbed_by_an_opaque_piece_percent": 49, "daylight_through_a_10_nm_film_percent": 26, "width_of_hyperbolic_range_eV": 0.0, "absorption_of_a_small_sphere_in_water_um2_per_um3": {"400 to 700 nm": 9.3, "700 to 1350 nm": 6.3}, "mean_interband_ε2_from_800_to_2500_nm": 17}, "ground_state": {"method": "r²SCAN", "program": "dft", "energy_above_hull_meV_per_atom": 33, "magnetic_order": "none"}, "notes_on_the_results": {"notes": ["The free electrons' plasma energy is 4.60 eV (5.3 across c and 2.6 along c). The plasmon is given for light polarised across c, where the crystal conducts best. That polarisation's ε₁ first rises through zero at 1.39 eV, but with an ε₂ of 14 that is too damped to count as a plasmon. The lowest zero that is sharp, or has little loss, is the plasmon at 16.42 eV.", "Up to 8 eV, the mean ε₂ of the transitions between bands has a local peak of 21 at 3.2 eV. For light polarised across c, the ε₂ of the transitions between bands is already over 1 at 0.3 eV, the lowest energy that is looked at, so no onset is given. A clear window, in which it stays under 1 just above the plasmon, is looked for only where the plasmon lies under 5 eV.", "At 633 nm, depending on the polarisation, it reflects 47% across c and 41% along c, a contrast of 6 points.", "Between 0.5 and 5 eV, a small sphere of it in water absorbs with its most prominent peak at 1.47 eV, where its cross-section for each volume is 8.0 μm² per μm³ and ε is 2.2 + 13i for the polarisation that absorbs most. By 5 eV that cross-section has risen further, to 36. The sphere's plasmon needs ε₁ near −3.5 and a small ε₂.", "From 0.47 eV to 1.38 eV, ε₁ is negative for one polarisation and positive for another, and that is the widest of several such stretches. But to count as hyperbolic it has to be larger in size than ε₂ in both, and no such range is 0.05 eV wide. Within that stretch it comes nearest at 0.84 eV, where ε is −16 + 29i across c and 9.7 + 18i along c."]}, "run_times": {"this_property": ["r²SCAN single point with independent-particle optics (6 atoms, 432 k-points, 106 bands, k·p interpolation between the k-points): 64 s on 4 vCPUs (AMD EPYC)."]}}